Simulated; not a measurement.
{"property": "hyperfine couplings of a paramagnetic defect, as ESR and ENDOR would see them", "host": "wurtzite AlN", "formula": "AlN", "defect": "vanadium (V, which isn't a vacancy) on a site of Al", "symbol": "V_Al", "charge": 1, "spin_S": "1/2", "method": "Every coupling is calculated by DFT, and not measured, in the plane-wave PAW program VASP 6.6.1 (a patched build), with the tensors as in Szász, Hornos, Marsman and Gali (Phys. Rev. B 88, 075202). Each is under its method's name: the screened hybrid HSE06; DD-PBE0, an unscreened hybrid with a share of 1/ε∞ = 0.236 of exact exchange (with ε∞ from r²SCAN in our DFT code); the meta-GGA r²SCAN; or the GGA PBEsol. With less exact exchange a trapped carrier tends to spread further. The cell has 160 sites, on r²SCAN's lattice from our DFT code, with the Γ point alone, a cutoff of 400 eV and the PAW files Al_GW, N and V_pv. The starting structure and the spin came from an earlier search over sites, shapes and spins, in r²SCAN and HSE06 in our DFT code. HSE06 relaxed it at that spin, aiming at forces under 0.05 eV/Å. Each method was then made self-consistent at that one structure and spin, from HSE06's orbitals. To show the one k-point's error, which is probably smaller in the hybrids, PBEsol was also run on a 2×2×2 Monkhorst–Pack mesh. The contact term includes VASP's perturbative term for the core's polarisation at N and V, which VASP finds with a GGA's potential in every method. It leaves out the frozen core's polarisation at Al. The calculation is scalar-relativistic, with no spin–orbit coupling, and so has no g shift and no orbital term. It has no vibrations either. Nuclear spins, moments and abundances are from EasySpin's table, after Stone (IAEA INDC(NDS)-0658 and 0650). For V the quadrupole moment is from Stone's later table (INDC(NDS)-0833).", "lab_check": "For transition-metal guests' own nuclei, the method missed its check against 28 measured couplings: HSE06's median error in a coupling's size was 39%, with 8 within 30%. DD-PBE0's was 39%, r²SCAN's 51% and PBEsol's 48%. Even the 16 d³ and d⁵ ions of V to Fe, which have little orbital moment, were all too small in size in HSE06, by 30 to 57%. The 5 d⁷ and d⁸ ions of Co, Ni and Cu, whose orbital term is left out, were all too large, by 15 to 216%. For nuclei other than transition-metal guests' own, the method passed its check against 73 measured couplings of 45 centres: HSE06's median error in a coupling's size was 7%, with 65 within 30%. DD-PBE0's was 7%, r²SCAN's 10% and PBEsol's 19%. HSE06's median error in 16 measured quadrupole couplings' sizes was 8%, and 58 of 71 centres had the point group of their source's model. Signs weren't checked, and many of the measured values were read from abstracts or from others' tables. Another 8 measured centres have no finished calculation.", "known_error": "In tests in HSE06 on a few centres, the largest coupling of the atom with the most spin changed by up to 7% in a cell twice as large (5 centres, in SiC, AlN, Si₃N₄ and HfO₂), by up to 3% with a higher cutoff and finer grids (9 centres), and by under 1% when relaxed further (10). In the first two of those tests, weaker couplings changed by up to 11% and 6%. All of those were at the Γ point. For five more centres in smaller cells of InGaZnO₄, In₂O₃ and ZnO, three of them at a mean-value point, the higher cutoff and finer grids changed none by over 4%. In narrower gaps the spin reaches further, and the errors are larger: for Se⁺ in Si, in PBEsol, 512 sites on a mesh changed the nearest Si's coupling by about 20%, and a weaker one by over a factor of two. Each PAW file was tested on a few small radicals or free ions, against all-electron X2C in PySCF in the same functional, with the coupling's operator by our own code. Each isotope below has VASP's error in a for the worst test with s-like spin, and for the worst with pure p or d spin, whose a comes from polarisation alone, where there was such a test. Those errors are percentages of the all-electron HSE06 value, and a positive one lies on the side away from zero. With p or d spin, much of r²SCAN's and PBEsol's difference from HSE06 in a is this error in the core's treatment, so b and the atoms' spins compare the functionals more fairly. The field gradients weren't tested in that way. Quadrupole couplings of B, Zn, Ga, Ge and In may be somewhat off. Searching 47 defects again, with three times the random moves, found a state that was over 0.1 eV lower at 5 of their 154 stable charges (3%), all in oxides.", "definitions": "Couplings are for H = S·A·I, with the state's whole spin S, and include the sign of the isotope's magnetic moment. The isotropic part a is the contact term. The axial part b is half of the dipolar principal value of largest size, so an axial tensor has a + 2b along its axis and a − b across it. At g = 2, 28.0 MHz splits a line by 1 mT. Vzz is the electric field gradient's principal value of largest size, and η is |Vxx − Vyy|/|Vzz|. In the methods other than HSE06, b and Vzz are from the principal values whose axes lie nearest to HSE06's. An atom's spin is the net spin, in electrons, of all the space that is nearer to it than to any other atom, so a vacancy's is shared among its neighbours. The parts by angular momentum are those within its PAW sphere, which misses much of a diffuse orbital and can take in some of a neighbour's. Places are in Å from the defect's middle. They and the axes are in the Cartesian frame of the primitive cell below. A small v is a vacancy.", "notes": ["In PBEsol and PBEsol on the mesh a level is partly filled, or a filled one lies above an empty one, so there the state isn't a gapped ground state at this spin.", "In PBEsol the largest coupling of the atom with the most spin differs between the one k-point and the mesh by 25% of the larger, so the other methods' values may be rough too.", "Spin lies in the d shell of V. Except in high-spin d⁵ and octahedral d³, the missing orbital term can change its couplings by up to a factor of three, or even their sign.", "The quadrupole coupling of Al may be somewhat too small, through its PAW file."], "structure_in_HSE06": {"in_words": "One V lies on a 4-fold site of Al, with 4 N at 1.87 to 1.91 Å.", "atoms_as_element_x_y_z_spin": ["V 0.00 0.00 0.00 0.97", "N 0.00 -1.80 -0.52 -0.01", "N 1.55 0.93 -0.55 0.00", "N -1.55 0.93 -0.55 0.00", "N 0.00 0.00 1.91 0.01"]}, "spin_on_all_atoms_by_element": {"HSE06": {"Al": 0.03, "N": 0.0, "V": 0.97}, "DD-PBE0": {"Al": 0.03, "N": 0.0, "V": 0.96}, "r²SCAN": {"Al": 0.04, "N": 0.01, "V": 0.95}, "PBEsol": {"Al": 0.05, "N": 0.03, "V": 0.92}, "PBEsol on the mesh": {"Al": 0.05, "N": 0.05, "V": 0.9}}, "isotopes": {"⁵¹V": {"I": "7/2", "γ/2π_MHz/T": 11.213, "Q_barn": -0.052, "natural_abundance_percent": 99.75, "tests_on_radicals": {"with pure d spin": {"all_electron_a_in_HSE06_MHz": -278, "VASP's_error_percent": {"HSE06": 1, "PBEsol": 5}}}}, "²⁷Al": {"I": "5/2", "γ/2π_MHz/T": 11.103, "Q_barn": 0.1466, "natural_abundance_percent": 100.0, "tests_on_radicals": {"with s-like spin": {"all_electron_a_in_HSE06_MHz": 640, "VASP's_error_percent": {"HSE06": -1, "r²SCAN": -5, "PBEsol": 0}}, "with pure p spin": {"all_electron_a_in_HSE06_MHz": -118, "VASP's_error_percent": {"HSE06": 4, "r²SCAN": 11, "PBEsol": -4}}, "VASP's_error_in_b_in_HSE06_percent": 0}}, "¹⁴N": {"I": "1", "γ/2π_MHz/T": 3.078, "Q_barn": 0.02044, "natural_abundance_percent": 99.632, "tests_on_radicals": {"with s-like spin": {"all_electron_a_in_HSE06_MHz": 127, "VASP's_error_percent": {"HSE06": 2, "r²SCAN": 13, "PBEsol": 5}}, "with pure p spin": {"all_electron_a_in_HSE06_MHz": 26.2, "VASP's_error_percent": {"HSE06": 6, "r²SCAN": 67, "PBEsol": 22}}, "VASP's_error_in_b_in_HSE06_percent": 3}}}, "about_the_shells": "No symmetry was imposed on the runs. The approximate point group has those of the crystal's operations that keep the nearby atoms within 0.07 Å (0.2 Å in a flexible network, if its bonds match), and the main spins and their couplings within 15%, in HSE06 or on a mesh if one was run. Spins and tensors are averaged over it, since the supercell and its k-point often have less symmetry than the defect. Where they split like nuclei by more than that, the group found is too low. A shell is the nuclei of one element that lie about as far from the defect's middle and whose principal values match within about 5% of the largest, by symmetry or by chance. Its values are their mean, and its place, neighbours and axis are those of one of them. Only the defect's own atoms, those with the most spin and the most strongly coupled are given, and none that lies nearly as close to the defect's image in the next cell. The values are for one frozen structure, whose spin can be gathered on fewer atoms than ESR finds. A real centre that hops or tunnels between like distortions shows their average, and one on another of the host's sites may differ.", "approximate_point_group": "Cs", "shells": [{"nucleus": "⁵¹V", "count": 1, "role": "the defect's own and the one with the most spin in HSE06", "caution": "Some of these results are doubtful; see the notes after them.", "place_Å": "0.00 0.00 0.00", "neighbours": "4 N at 1.87 to 1.91 Å", "spin_on_each_atom": {"HSE06": 0.968, "DD-PBE0": 0.964, "r²SCAN": 0.954, "PBEsol": 0.918, "PBEsol on the mesh": 0.904}, "spin_in_its_sphere_in_HSE06": {"s": 0.007, "p": 0.003, "d": 0.953}, "isotropic_a_MHz": {"HSE06": -84.8, "DD-PBE0": -85.9, "PBEsol": -78.2, "PBEsol on the mesh": -93.1}, "core's_part_of_a_in_HSE06_MHz": -239, "axial_b_MHz": {"HSE06": -102, "DD-PBE0": -102, "r²SCAN": -92.4, "PBEsol on the mesh": -59.1}, "principal_values_in_HSE06_MHz": [-289, 17.5, 16.8], "axis_of_b_in_HSE06": "0.00 0.88 -0.47", "quadrupole_coupling_eQVzz/h_MHz": {"HSE06": -10.3, "DD-PBE0": -10.3, "r²SCAN": -9.3, "PBEsol": -3.47, "PBEsol on the mesh": -5.63}, "η_in_HSE06": 0.25, "notes_on_the_results": {"caution": ["Between the one k-point and the mesh, PBEsol differs by over a third in this shell's quadrupole coupling, so every method is rough there."]}}, {"nucleus": "²⁷Al", "count": 2, "place_Å": "-1.57 0.92 -2.48", "from_the_nearest_atom_with_the_most_spin_Å": 3.07, "neighbours": "4 N at 1.87 to 1.93 Å", "spin_on_each_atom": {"HSE06": 0.004, "DD-PBE0": 0.004, "r²SCAN": 0.004, "PBEsol": 0.004, "PBEsol on the mesh": 0.004}, "spin_in_its_sphere_in_HSE06": {"s": 0.002, "p": 0.002}, "isotropic_a_MHz": {"HSE06": 14.3, "DD-PBE0": 14.6, "r²SCAN": 16.9, "PBEsol": 15.3, "PBEsol on the mesh": 14.3}, "axial_b_MHz": {"HSE06": 1.28, "DD-PBE0": 1.29, "r²SCAN": 1.28, "PBEsol": 1.1, "PBEsol on the mesh": 1.1}, "principal_values_in_HSE06_MHz": [16.9, 13.3, 12.8], "axis_of_b_in_HSE06": "0.21 -0.14 0.97", "quadrupole_coupling_eQVzz/h_MHz": {"HSE06": 5.95, "DD-PBE0": 5.96, "r²SCAN": 5.77, "PBEsol": 5.96, "PBEsol on the mesh": 5.85}, "η_in_HSE06": 0.22}, {"nucleus": "²⁷Al", "count": 2, "place_Å": "1.55 2.74 0.06", "from_the_nearest_atom_with_the_most_spin_Å": 3.15, "neighbours": "4 N at 1.87 to 1.92 Å", "spin_on_each_atom": {"HSE06": 0.004, "DD-PBE0": 0.004, "r²SCAN": 0.005, "PBEsol": 0.005, "PBEsol on the mesh": 0.005}, "spin_in_its_sphere_in_HSE06": {"s": 0.001, "p": 0.002}, "isotropic_a_MHz": {"HSE06": 12.3, "DD-PBE0": 12.5, "r²SCAN": 15.0, "PBEsol": 13.0, "PBEsol on the mesh": 13.9}, "axial_b_MHz": {"HSE06": 1.27, "DD-PBE0": 1.28, "r²SCAN": 1.33, "PBEsol": 1.08, "PBEsol on the mesh": 1.22}, "principal_values_in_HSE06_MHz": [14.8, 11.3, 10.8], "axis_of_b_in_HSE06": "0.10 0.99 0.10", "quadrupole_coupling_eQVzz/h_MHz": {"HSE06": 3.68, "DD-PBE0": 3.68, "r²SCAN": 3.51, "PBEsol": 3.71, "PBEsol on the mesh": 3.6}, "η_in_HSE06": 0.72}, {"nucleus": "²⁷Al", "count": 2, "place_Å": "-1.59 -2.70 0.07", "from_the_nearest_atom_with_the_most_spin_Å": 3.14, "neighbours": "4 N at 1.87 to 1.92 Å", "spin_on_each_atom": {"HSE06": 0.003, "DD-PBE0": 0.003, "r²SCAN": 0.004, "PBEsol": 0.004, "PBEsol on the mesh": 0.004}, "spin_in_its_sphere_in_HSE06": {"s": 0.001, "p": 0.002}, "isotropic_a_MHz": {"HSE06": 10.9, "DD-PBE0": 11.1, "r²SCAN": 13.1, "PBEsol": 11.9, "PBEsol on the mesh": 12.7}, "axial_b_MHz": {"HSE06": 1.16, "DD-PBE0": 1.17, "r²SCAN": 1.2, "PBEsol": 1.05, "PBEsol on the mesh": 1.12}, "principal_values_in_HSE06_MHz": [13.2, 9.96, 9.55], "axis_of_b_in_HSE06": "0.65 0.70 -0.29", "quadrupole_coupling_eQVzz/h_MHz": {"HSE06": 4.21, "DD-PBE0": 4.21, "r²SCAN": 4.03, "PBEsol": 4.17, "PBEsol on the mesh": 4.16}, "η_in_HSE06": 0.64}, {"nucleus": "²⁷Al", "count": 2, "place_Å": "-1.58 0.92 2.54", "from_the_nearest_atom_with_the_most_spin_Å": 3.13, "neighbours": "4 N at 1.88 to 1.93 Å", "spin_on_each_atom": {"HSE06": 0.004, "DD-PBE0": 0.004, "r²SCAN": 0.005, "PBEsol": 0.005, "PBEsol on the mesh": 0.006}, "spin_in_its_sphere_in_HSE06": {"s": 0.001, "p": 0.002}, "isotropic_a_MHz": {"HSE06": 9.72, "DD-PBE0": 9.85, "r²SCAN": 11.2, "PBEsol": 9.38, "PBEsol on the mesh": 11.0}, "axial_b_MHz": {"HSE06": 1.17, "DD-PBE0": 1.18, "r²SCAN": 1.19, "PBEsol": 0.94, "PBEsol on the mesh": 1.09}, "principal_values_in_HSE06_MHz": [12.1, 8.89, 8.2], "axis_of_b_in_HSE06": "0.69 -0.59 -0.42", "quadrupole_coupling_eQVzz/h_MHz": {"HSE06": 3.42, "DD-PBE0": 3.43, "r²SCAN": 3.3, "PBEsol": 3.54, "PBEsol on the mesh": 3.48}, "η_in_HSE06": 0.55}, {"nucleus": "¹⁴N", "count": 3, "place_Å": "0.00 0.00 1.91", "from_the_nearest_atom_with_the_most_spin_Å": 1.91, "neighbours": "1 V at 1.91 Å and 3 Al at 1.92 to 1.93 Å", "spin_on_each_atom": {"HSE06": 0.004, "DD-PBE0": 0.004, "r²SCAN": 0.007, "PBEsol": 0.01, "PBEsol on the mesh": 0.014}, "spin_in_its_sphere_in_HSE06": {"s": -0.001, "p": -0.007}, "isotropic_a_MHz": {"HSE06": -3.79, "DD-PBE0": -3.73, "r²SCAN": -2.56, "PBEsol": -3.61, "PBEsol on the mesh": -0.37}, "core's_part_of_a_in_HSE06_MHz": 0.36, "axial_b_MHz": {"HSE06": 1.59, "DD-PBE0": 1.58, "r²SCAN": 1.59, "PBEsol": 0.85, "PBEsol on the mesh": 1.08}, "principal_values_in_HSE06_MHz": [-5.63, -5.12, -0.62], "axis_of_b_in_HSE06": "1.00 0.00 0.00", "quadrupole_coupling_eQVzz/h_MHz": {"HSE06": -0.44, "DD-PBE0": -0.44, "r²SCAN": -0.45, "PBEsol": -0.2, "PBEsol on the mesh": -0.24}, "η_in_HSE06": 0.68}, {"nucleus": "¹⁴N", "count": 1, "place_Å": "0.00 -1.80 -0.52", "from_the_nearest_atom_with_the_most_spin_Å": 1.87, "neighbours": "1 V at 1.87 Å and 3 Al at 1.92 to 1.96 Å", "spin_on_each_atom": {"HSE06": -0.011, "DD-PBE0": -0.01, "r²SCAN": -0.01, "PBEsol": 0.002, "PBEsol on the mesh": 0.001}, "spin_in_its_sphere_in_HSE06": {"s": -0.002, "p": -0.015}, "isotropic_a_MHz": {"HSE06": -4.18, "DD-PBE0": -4.11, "r²SCAN": -3.65, "PBEsol": -3.63, "PBEsol on the mesh": -2.91}, "core's_part_of_a_in_HSE06_MHz": 1.05, "axial_b_MHz": {"HSE06": 1.13, "DD-PBE0": 1.12, "r²SCAN": 1.17, "PBEsol": 0.46, "PBEsol on the mesh": 0.6}, "principal_values_in_HSE06_MHz": [-5.68, -4.94, -1.92], "axis_of_b_in_HSE06": "1.00 0.00 0.00", "quadrupole_coupling_eQVzz/h_MHz": {"HSE06": 0.36, "DD-PBE0": 0.36, "r²SCAN": 0.37, "PBEsol": 0.2, "PBEsol on the mesh": 0.22}, "η_in_HSE06": 0.43}, {"nucleus": "²⁷Al", "count": 1, "caution": "Some of these results are doubtful; see the notes after them.", "place_Å": "0.00 -1.81 2.55", "from_the_nearest_atom_with_the_most_spin_Å": 3.12, "neighbours": "4 N at 1.88 to 1.92 Å", "spin_on_each_atom": {"HSE06": 0.001, "DD-PBE0": 0.001, "r²SCAN": 0.002, "PBEsol": 0.004, "PBEsol on the mesh": 0.002}, "isotropic_a_MHz": {"HSE06": 0.39, "DD-PBE0": 0.38, "r²SCAN": 0.62, "PBEsol": 4.6, "PBEsol on the mesh": 1.62}, "axial_b_MHz": {"HSE06": 0.49, "DD-PBE0": 0.48, "r²SCAN": 0.43, "PBEsol": 0.51, "PBEsol on the mesh": 0.43}, "principal_values_in_HSE06_MHz": [1.37, -0.46, 0.27], "axis_of_b_in_HSE06": "0.00 -0.46 0.89", "quadrupole_coupling_eQVzz/h_MHz": {"HSE06": 4.02, "DD-PBE0": 4.04, "r²SCAN": 3.91, "PBEsol": 3.83, "PBEsol on the mesh": 3.88}, "η_in_HSE06": 0.5, "notes_on_the_results": {"caution": ["Between the one k-point and the mesh, PBEsol differs by over a third in this shell's largest hyperfine coupling, so every method is rough there."]}}], "agreement_between_methods": {"about": "Each is against HSE06. The overlap is 1 − Σ|s − s′|/Σ(|s| + |s′|) over all atoms, and is 1 where their spins are the same. The counts and the mean are over the shells above that have a principal value of 5 MHz or more in HSE06, and the mean is of the changes' sizes, in the principal value whose axis lies nearest to that of HSE06's largest. DD-PBE0 has nearly HSE06's share of exact exchange in this host, so their agreement is little test.", "DD-PBE0": {"overlap_of_the_atoms'_spins": 1.0, "shells_with_the_same_sign_of_a": "7 of 7", "same_strongest_shell": true, "mean_change_in_the_largest_principal_value_percent": 1}, "r²SCAN": {"overlap_of_the_atoms'_spins": 0.98, "shells_with_the_same_sign_of_a": "7 of 7", "same_strongest_shell": true, "mean_change_in_the_largest_principal_value_percent": 15}, "PBEsol": {"overlap_of_the_atoms'_spins": 0.95, "shells_with_the_same_sign_of_a": "7 of 7", "same_strongest_shell": true, "mean_change_in_the_largest_principal_value_percent": 16}}, "host_crystal": {"space_group": "P6_3mc", "primitive_cell_Å": ["3.1071 0.0000 0.0000", "-1.5536 2.6908 0.0000", "0.0000 0.0000 4.9789"], "supercell_matrix": [[-4, 0, 0], [1, -2, 2], [2, 5, 0]], "nearest_image_Å": 12.4}, "run_times": ["a rough start in PBEsol or PBEsol+U, an HSE06 relaxation, and the couplings in HSE06 and then in the three other methods, and in PBEsol on a mesh, in VASP (160 atoms): 6,140 s on 16 vCPUs (AMD EPYC)."]}